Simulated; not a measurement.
{"molecule": "WF2", "what": "The cross section and rate for the ionisation of tungsten difluoride by electrons, with its polarisability, in the gas", "formula": "F2W", "about": "Each species is calculated as one molecule in vacuum, in its lowest form found. Molecules are chosen to fill series, and some have never been made.", "series": ["The ions of MF2, in the gas", "The ions of WFX, in the gas", "The ions of WX2, in the gas", "The ions of WOₙF2, in the gas", "The ions of WHₙF2, in the gas", "The ions of WH₂₋ₙFₙ, in the gas", "The ions of WFₙ, in the gas", "The ions of WF2Clₙ, in the gas", "The ions of WF₂₋ₙClₙ, in the gas", "The ions of WF₂₋ₙ(NH2)ₙ, in the gas", "The ions of WF₂₋ₙ(OH)ₙ, in the gas"], "method": {"structure": "The lowest form found of the neutral, a triplet, from starts that the learned potential OrbMol-v2 proposed. It was relaxed in ωB97X-D3(BJ), in PySCF.", "cross_section": "The binary-encounter-Bethe (BEB) model of Kim and Rudd (Phys. Rev. A 50, 3954), a formula with no fitted constant, on the binding and kinetic energies of Hartree–Fock orbitals from PySCF 2.15.1. Those are in def2-TZVP. The level with the largest share (100%) of the orbital that ωB97X-D3(BJ)'s ion lacks is moved to ωB97M-V's vertical ionisation energy, as is any that lies above that, and the others keep Hartree–Fock's energies, which are often too deep. The rates depend strongly on those levels, so they're rougher than the peak. It's the total over all the ions that a collision gives, but leaves out excitation followed by autoionisation. Orbitals of like energies are listed together. Atoms beyond Ne have that basis uncontracted, and SBKJC core potentials, after Huo and Kim (Chem. Phys. Lett. 319, 576). Ionisation from those cores is left out.", "on_G₀W₀'s_levels": "The same sum, on ωB97X-D3(BJ)'s orbitals in that basis, with their binding energies from PySCF's G₀W₀ (density-fitted, by analytic continuation), and with no level moved. Each estimates a band of the photoelectron spectrum, without spin–orbit coupling, though beyond about 20 eV a real band often breaks up into satellites. Levels that DFT puts deeper than 40 eV only keep DFT's energies, and are marked so. A level's make-up is Löwdin's, in the free atoms' orbitals. Each spin has levels of its own, which only roughly stand for the ion's multiplets.", "dipole_and_polarisability": "ωB97M-V without its VV10 term, in PySCF, with all electrons in x2c-TZVPPall and diffuse functions. The polarisability is the electronic part alone, from the dipole in small static fields."}, "checks_against_measurements": ["On 1 measured peak cross section of a transition metal's compound, BEB on Hartree–Fock's levels is off by 0.30 Å² (2.0%), but that is too few to judge. BEB on G₀W₀'s levels is off by 9.7%.", "The rates, and the cross sections away from the peak, aren't checked.", "On 23 measured first photoelectron bands of transition metals' compounds (mostly closed shells), G₀W₀ is off by a mean of 0.25 eV (2.6%) and at most 0.7 eV, which passes the limit of 5% that was set beforehand. Their deeper levels aren't checked.", "On 16 measured polarisabilities (of hydrides, halides, three metallocenes and OsO4), ωB97M-V is off by a mean of 0.31 Å³ (3.6%), which passes the limit of 6% that was set beforehand, as do its trends. It had no case like this one, so this counts as unchecked."], "doubts": ["Some of these results are doubtful; see the notes after them."], "vertical_ionisation_energy_eV": {"ωB97M-V": 8.87, "PBE0-D3(BJ)": 8.48, "r²SCAN-D4": 8.24, "B2GP-PLYP-D3(BJ)": 8.66, "CCSD(T)": 8.62}, "Hartree–Fock_orbitals_[binding_eV,kinetic_eV,electrons]": [[7.6, 19.8, 1, "moved to the ionisation energy"], [10.1, 27.2, 1], [11.9, 47.5, 2], [17.9, 81.9, 4], [17.9, 90.4, 2], [18.6, 77.4, 4], [20.7, 80.3, 2], [42.1, 109.1, 2], [43.5, 104.2, 2], [53.1, 51.1, 2], [56.8, 50.6, 2], [57.9, 49.7, 2], [95.0, 37.1, 1], [97.4, 36.5, 1], [715.9, 1013.4, 4]], "BEB_cross_section_Å²": {"10 eV": 0.132, "12 eV": 0.508, "15 eV": 1.2, "20 eV": 2.23, "30 eV": 4.09, "50 eV": 5.67, "70 eV": 6.2, "100 eV": 6.3, "200 eV": 5.43, "500 eV": 3.45, "1000 eV": 2.17}, "its_peak": {"eV": 90, "Å²": 6.32}, "BEB_rate_coefficient_for_Maxwellian_electrons_m³_per_s": {"kT = 2 eV": {"value": 2.5e-16, "with_the_methods'_highest_and_lowest_ionisation_energies": [2.5e-16, 3.3e-16]}, "kT = 3 eV": {"value": 1.6e-15, "with_the_methods'_highest_and_lowest_ionisation_energies": [1.6e-15, 2e-15]}, "kT = 5 eV": {"value": 9.1e-15, "with_the_methods'_highest_and_lowest_ionisation_energies": [9.1e-15, 1e-14]}, "kT = 10 eV": {"value": 4.3e-14, "with_the_methods'_highest_and_lowest_ionisation_energies": [4.3e-14, 4.6e-14]}}, "on_G₀W₀'s_levels": {"G₀W₀_levels_[binding_eV,kinetic_eV,electrons,make-up]": [[8.0, 22.0, 1, "67% W 6s, 31% W 5d"], [9.5, 25.2, 1, "63% W 6s, 34% W 5d"], [9.8, 46.0, 2, "98% W 5d"], [15.9, 83.6, 4, "99% F 2p"], [16.0, 92.5, 2, "97% F 2p"], [16.6, 76.7, 4, "84% F 2p"], [18.3, 81.2, 2, "82% F 2p"], [36.3, 111.4, 2, "96% F 2s"], [37.5, 105.1, 2, "84% F 2s"], [49.2, 51.0, 2, "100% W 5p", "DFT's"], [51.4, 50.1, 4, "97% W 5p", "DFT's"], [86.5, 37.4, 2, "99% W 5s", "DFT's"], [674.7, 1012.9, 4, "100% F 1s", "DFT's"]], "BEB_cross_section_Å²": {"8 eV": 0.00628, "10 eV": 0.358, "12 eV": 1.02, "15 eV": 1.88, "20 eV": 3.34, "30 eV": 5.47, "50 eV": 7.16, "70 eV": 7.68, "100 eV": 7.67, "200 eV": 6.46, "500 eV": 4.03, "1000 eV": 2.51}, "its_peak": {"eV": 82, "Å²": 7.74}, "BEB_rate_coefficient_for_Maxwellian_electrons_m³_per_s": {"kT = 2 eV": 4.8e-16, "kT = 3 eV": 2.8e-15, "kT = 5 eV": 1.4e-14, "kT = 10 eV": 6e-14}, "agreement": "Its first level, at 7.95 eV, is 8% below ωB97M-V's vertical ionisation energy without its spin–orbit shift. Its peak is 22% above that on Hartree–Fock's levels, and its rate at kT = 3 eV is 73% above theirs."}, "in_ωB97M-V": {"dipole_moment_D": 0.0, "mean_polarisability_Å³": 7.38}, "atoms_in_ωB97X-D3(BJ)_Å": "W 0.000 0.000 0.000; F -1.537 0.384 0.915; F 1.537 -0.384 -0.914", "notes_on_the_results": {"doubts": ["The methods disagree on the spin of WF2: the singlet is lower in r²SCAN-D4, by up to 0.13 eV. The relaxed WF2 is taken as the triplet in every method.", "The methods disagree on the spin of WF2: the quintet is lower in r²SCAN-D4, by up to 0.09 eV. The relaxed WF2 is taken as the triplet in every method."]}, "run_times": ["ωB97X-D3(BJ) relaxations of a neutral species, with its vibrations, and its single points in four functionals and with spin–orbit coupling, and its ions at that structure, its Hartree–Fock orbitals and its dipole in small fields, in PySCF (3 atoms): 513 s on 4 vCPUs (AMD EPYC).", "ωB97X-D3(BJ) single points of a neutral and its cation, with the neutral's Hartree–Fock orbitals and G0W0 levels, in PySCF (3 atoms): 19 s on 4 vCPUs (AMD EPYC)."]}